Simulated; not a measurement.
{"formula": "Au2O2(SO4)", "space_group": "Pc", "property": "orbital make-up of the electronic states", "method": {"name": "r²SCAN, with Löwdin's projections of the states", "program": "our DFT code", "known_error": "In our tests on 61 crystals, our DFT code and VASP agreed within 0.05 eV on a centre and 1 point on a share nine times in ten, but another choice of orbitals often changes a share by 10 to 60% of itself, and typically moves a centre by 0.1 eV, or by 0.3 for an early metal's d and 0.7 for a metal's p."}, "notes": ["Our DFT code projects the states on free atoms' orbitals, made orthogonal by Löwdin's method, and our own script averages over energy, so counts and shares are approximate.", "A shell's centre is the mean energy of the middle 80% of its filled states, over all its element's atoms, and its marks are the means around their 10% and 90% points. Its count includes its share of the bonds, so a formally empty shell has one too.", "What a shell has below the lowest energy that is counted, as in the 2s bands of N, O and F, is left out, so its count can be short.", "Energies are from the valence-band top, and states are counted down to −12 eV. A shell may have gaps between its marks, so its centre is a mean and needn't be a level. Weight in a distant band can pull a mark far out, and the centre too.", "The shares of the highest filled and the lowest empty state are means over any states that are degenerate with them. Those within 0.3 eV can differ, since a flatter band nearby can outweigh that state.", "The rest of the states lies in shells that aren't named, such as most elements' outer s, or in no orbital, as between the atoms. Most metals' empty p shells aren't projected on, so their neighbours' counts and shares take in part of that weight.", "These states are calculated without spin–orbit coupling, which would split Au 5d.", "The remaining notes are on the crystal's structure and ground state.", "In our tests on compounds of Rh, Ir, Pd, Pt or Au with oxygen or a halogen, the gap in r²SCAN was typically 30 to 50% narrower than HSE06's, which may itself be too wide."], "values": {"filled_shells": {"Au 5d": {"electrons_per_atom": 8.8, "centre_eV": -3.9, "lower_mark_eV": -6.8, "upper_mark_eV": -1.4}, "S 3p": {"electrons_per_atom": 1.2, "centre_eV": -7.91, "lower_mark_eV": -9.0, "upper_mark_eV": -4.2}, "O 2p": {"electrons_per_atom": 4.8, "centre_eV": -4.15, "lower_mark_eV": -8.4, "upper_mark_eV": -0.9}}, "shares_within_0.3_eV_of_the_valence_band_top_percent": {"O 2p": 71, "Au 5d": 26, "the rest": 3}, "shares_within_0.3_eV_of_the_conduction_band_bottom_percent": {"O 2p": 48, "Au 5d": 42, "S 3p": 1, "the rest": 9}, "shares_of_the_highest_filled_state_percent": {"O 2p": 70, "Au 5d": 28, "the rest": 2}, "shares_of_the_lowest_empty_state_percent": {"O 2p": 47, "Au 5d": 42, "S 3p": 1, "the rest": 9}}, "structure": {"cell": {"a": 7.077, "b": 4.566, "c": 7.755, "beta": 104.54}, "sites": [["Au", "2a", 0, 0.1691, 0], ["Au", "2a", 0.3582, 0.3209, 0.6098], ["S", "2a", 0.6826, 0.175, 0.1979], ["O", "2a", 0.1176, 0.5056, 0.1365], ["O", "2a", 0.2415, 0.0123, 0.9632], ["O", "2a", 0.5167, 0.3253, 0.2444], ["O", "2a", 0.6334, 0.1351, 0.6498], ["O", "2a", 0.7341, 0.3239, 0.0454], ["O", "2a", 0.8536, 0.1838, 0.3543]], "relaxed_in": "r²SCAN", "starting_structure": "a calculated one from the Alexandria database"}, "ground_state": {"method": "r²SCAN", "program": "our DFT code", "energy_above_hull_meV_per_atom": 80, "magnetic_order": "none"}, "run_times": {"this_property": ["Our DFT code, r²SCAN single point with density of states (18 atoms, 96 k-points, 768-point k-mesh for the density of states): 75 s on 16 vCPUs (AMD EPYC)."]}}